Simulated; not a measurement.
{"formula": "Li5Cr2N5", "space_group": "P-1", "property": "relaxed structure and formation energy", "method": {"name": "r²SCAN", "program": "dft", "known_error": "On magnetic metals in our tests, it missed measured formation enthalpies by 0.08 eV per atom and volumes by 2% on average. Its competing phases and elements may have used any of our builds. Put on one zero, their energies agreed within 0.13 meV per atom in nine of ten, but about one magnetic run in fifty ended in another state."}, "notes": ["A learned potential took the relaxation's first steps, and DFT finished it. No distortion of lower symmetry was looked for, except any that an order of spins or orbitals brings, so the crystal may be unstable against one.", "The hull is built from a list of measured and predicted phases of these elements, in the same method. Most of those were relaxed by a learned potential and then loosely by DFT, which in a few left the potential's cell as it was.", "In our tests the cohesive energies of 22 transition metals missed by 0.4 eV per atom on average, and a compound carries its elements' errors in proportion.", "A label such as Li1 counts that element's sites, in the structure's order.", "The formation energy is relative to bcc Li, antiferromagnetic bcc Cr and N₂ molecules.", "r²SCAN can give a metal moments that are too large, or that the real one lacks, and can choose the wrong order."], "caution": "Some of these results are doubtful; see the notes after them.", "values": {"formation_energy_eV_per_atom": -0.694, "energy_above_hull_meV_per_atom": 78, "cohesive_energy_eV_per_atom": 3.93, "band_gap_eV": 0.0, "states_at_fermi_level_per_eV_per_atom": 0.11, "unenhanced_sommerfeld_coefficient_mJ_per_K2_per_mol_of_atoms": 0.25, "density_g_per_cm3": 2.95, "volume_Å3_per_atom": 9.79, "magnetic_order": "ferromagnetic", "kind_of_order_is_decided_in_this_method": false, "net_moment_μB_per_formula_unit": 2.0, "dimensions_of_bonding": 3, "is_polar": false, "nearest_neighbours_Å": {"Cr–N": 1.66, "Li–N": 1.99}, "neighbours": {"Li1 and Li2": "6 N (2 at 2.03 and 4 at 2.38 to 2.58 Å, the nearest two 180° apart) and 2 Li at 2.53 to 2.54 Å", "Li3, Li4 and Li6": "4 N at 1.99 to 2.15 Å [LiN₄, with angles of 86 to 139°]", "Li5": "4 N (1 at 1.99, 1 at 2.08 and 2 at 2.10 Å) [LiN₄, with angles of 99 to 133°]", "Cr1": "4 N (1 at 1.66, 1 at 1.83 and 2 at 1.87 Å) [CrN₄ tetrahedron, uneven bonds, angles 104 to 115°]", "Cr2": "4 N (1 at 1.66, 1 at 1.80 and 2 at 1.83 Å) [CrN₄ tetrahedron, uneven bonds, angles 105 to 114°]", "N1": "2 Cr at 1.80 and 1.83 Å (178° apart) and 4 Li at 2.03 to 2.12 Å", "N2 and N3": "1 Cr at 1.66 Å and 5 Li (4 at 1.99 to 2.11 and 1 at 2.58 Å)", "N4 and N5": "2 Cr at 1.83 to 1.87 Å (114° apart) and 4 Li at 2.07 to 2.39 Å"}, "shortest_distances_of_other_pairs_Å": {"Li–Li": 2.42, "Li–Cr": 2.6, "Cr–Cr": 3.11}, "lowest_mixture_of_other_formulas": [{"formula": "Li6CrN4", "space_group": "P4_2/nmc", "share_of_atoms": 0.764, "formation_energy_eV_per_atom": -0.79, "structure_is_from": "the Materials Project"}, {"formula": "CrN", "space_group": "Fm-3m", "share_of_atoms": 0.194, "formation_energy_eV_per_atom": -0.862, "structure_is_from": "the Materials Project"}, {"formula": "N2", "space_group": "Pa-3", "share_of_atoms": 0.042, "formation_energy_eV_per_atom": -0.016, "structure_is_from": "the Materials Project"}], "energy_above_that_mixture_meV_per_atom": 78}, "structure": {"cell": {"a": 4.887, "b": 6.223, "c": 8.167, "alpha": 94.33, "beta": 107.2, "gamma": 95.04}, "sites": [["Li", "1a", 0, 0, 0], ["Li", "1c", 0, 0.5, 0], ["Li", "2i", 0.2974, 0.0177, 0.5591], ["Li", "2i", 0.2979, 0.519, 0.5593], ["Li", "2i", 0.4915, 0.1002, 0.8776], ["Li", "2i", 0.4932, 0.5998, 0.8777], ["Cr", "2i", 0.0725, 0.2268, 0.2946], ["Cr", "2i", 0.0759, 0.7269, 0.2953], ["N", "2i", 0.0031, 0.2508, 0.5032], ["N", "2i", 0.2169, 0.3189, 0.8755], ["N", "2i", 0.2197, 0.8189, 0.8764], ["N", "2i", 0.2788, 0.9874, 0.2926], ["N", "2i", 0.2799, 0.4944, 0.2928]], "relaxed_in": "r²SCAN", "before_relaxation": {"source": "a calculated one from the Alexandria database", "space_group": "C2/m", "cell": {"a": 9.796, "b": 3.003, "c": 8.216, "beta": 107.65}, "sites": [["Li", "2a", 0, 0, 0], ["Li", "4i", 0.1585, 0, 0.5631], ["Li", "4i", 0.2525, 0, 0.8746], ["Cr", "4i", 0.4625, 0, 0.704], ["N", "2d", 0, 0.5, 0.5], ["N", "4i", 0.1464, 0, 0.2911], ["N", "4i", 0.3958, 0, 0.1189]]}}, "notes_on_the_results": {"notes": ["The states at the Fermi level are averaged over about 0.1 eV. Its bands overlap so little that this average may be what gives it most of them, so they and the Sommerfeld coefficient are only rough.", "Opposed spins lay about as low or lower in the rougher runs, and that order may not have been relaxed in the structure by which parallel spins then gained, so the kind of order isn't decided.", "The crystal's relaxation began in space group C2/m with 12 atoms in the primitive cell, and didn't keep that symmetry.", "Through their 6 N, Li1 and Li2 each share edges with 6 Li and 4 Cr, and corners with 10 Li (Li–N–Li 87 to 158°). Through their 4 N, Li3 and Li4 each share edges with 2 Li and 2 Cr, and corners with 8 Li (Li–N–Li 73 to 179°) and 4 Cr. Through their 4 N, Li5 and Li6 each share edges with 4 Li, and corners with 7 Li (Li–N–Li 73 to 158°) and 5 Cr. Through its 4 N, each Cr shares edges with 4 Li, and corners with 9 Li and 3 Cr (Cr–N–Cr 114 to 178°).", "Another structure of this formula, one from Alexandria in space group C2/m, lies 17 meV per atom above the crystal.", "It has no gap, as the valence and conduction bands overlap, by at least 0.03 eV.", "Its bands, in r²SCAN, touch or overlap only slightly, and that functional can close a real gap."]}, "run_times": {"relaxation_and_ground_state": ["The learned potential PET-OMat, first guess at the structure, which DFT may not use (12 atoms): 11 s on 4 vCPUs (Intel Xeon).", "r²SCAN single point, 2 runs (12 atoms): 11 s (96 k-points, spin-polarised) and 14 s (800 k-points) on 4 vCPUs (Intel Xeon).", "r²SCAN single point, 2 runs (12 atoms, spin-polarised): 21 s (800 k-points) and 23 s (1,152 k-points) on 16 vCPUs (AMD EPYC).", "r²SCAN relaxation, 2 runs (12 atoms, 400 k-points): 23 s (7 steps) and 55 s (spin-polarised, 8 steps) on 4 vCPUs.", "r²SCAN single point, 31 runs: from 5 s (12 atoms, 480 k-points, light settings) to 2.5 min (48 atoms, 288 k-points, spin-polarised) on 16 vCPUs, summing to 16 min.", "r²SCAN relaxation, 5 runs (spin-polarised): from 46 s (24 atoms, 576 k-points, 5 steps) to 3.8 min (48 atoms, 96 k-points, 14 steps) on 16 vCPUs, summing to 10 min.", "r²SCAN single point with band energies, 5 runs (24 atoms, 416 k-points, spin-polarised): from 54 s (bands at 15 k-points) to 2.9 min (bands at 75 k-points) on 16 vCPUs (Intel Xeon), summing to 7.5 min.", "Together these used 9.3 vCPU-hours."]}}